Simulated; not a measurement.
{"material": "Hf0.5Zr0.5O2 with Zn on 3.12% of the cation sites and compensating vacancies on 1.56% of the O sites, as a (001) film at +2% biaxial strain", "wanted": "its permittivity, stiffness and piezoelectric constants", "series": ["Hf0.5Zr0.5O2 with 1 X on cation sites and 1 anion vacancy, in a cell of 32 formula units, as a (001) film at +2% strain: the element X changes", "Hf0.5Zr0.5O2 with 1 Zn on cation sites and 1 anion vacancy, in a cell of 32 formula units, as a (001) film: the strain changes"], "method": "Plane-wave PAW DFT in our DFT code, at 0 K, in a neutral periodic cell of 32 formula units, Zr16Hf15ZnO63, with a smooth cutoff centred at 570 eV (510 in HSE06). Structures were searched with the learned potential PET-MAD, and relaxed on the forces of r²SCAN+rVV10. The cations are in one fixed quasi-random arrangement. Vacancies and guest anions are on the lowest sites that a search of each stress-free phase found. The search for the tetragonal phase leans against forms in which Hf and Zr lose their eighth bond, so such a form can lie lower. The film is a bulk cell with no surfaces, whose plane is held at this strain from the same composition's stress-free polar phase (positive is tensile). It can stretch and shear out of that plane. The other phases are clamped to that plane, each in the lowest of the orientations that fit it best. One that wasn't found may last in an orientation that fits less well. Values in r²SCAN, PBEsol and LDA are each relaxed again in that functional, on its own lattice. Gaps are between the last filled and the first empty level on four k-points that include Γ, after a search for lower electronic states, and HSE06's are on the r²SCAN+rVV10 structures. Optical permittivities and Born charges are by perturbation theory, on k-points that our DFT code refines. The ions' harmonic response, the stiffness and the Berry phases are by finite differences on the k-point (¼, ¼, ¼).", "definitions": "Permittivities are relative and at fixed strain, stiffnesses are at fixed field, and piezoelectric constants are the proper ones. All are those of one domain, with no part from moving walls, hopping defects or a change of phase. Axes 1, 2 and 3 are x, y and z, which lie along or near each cell's a, b and c. In the polar phase a is the long axis, and c points along the polarisation as counted from the fluorite structure. The tetragonal phase has a cell like the fluorite's, and its fourfold axis is that of its largest shift, which is usually a. d33f is along the normal of the film, with the plane across it clamped. A mean is a third of the trace. Stiffnesses are the slopes of the stress in the strained state, and C13 is that of σ3. The effective polar frequency is that at which one vibration with all the Born charges' strength would give the ions' part of the permittivity. The shifts are means along axis 3, for a field or a strain along it, and linearity is tested only there. Coordinations are Hoppe's effective ones.", "known_errors": ["Mean errors of r²SCAN+rVV10 against measurements at room temperature, with marks that were set beforehand: monoclinic and polar fluorites' static permittivity, 17% on 4 values (mark 25%); bulk yttria-stabilised zirconia's static permittivity, 21% on 4 values (mark 20%) and 44% on 1 change with doping, which misses; doped tetragonal and cubic films' static permittivity, 41% on 6 values (mark 25%), which misses; yttria-stabilised zirconia's optical permittivity, 9% on 1 value (mark 10%).", "For HfO2 and its alloys alone, the sizes were off by these amounts: static permittivity −31 to +145% (8 values).", "For ZrO2 and its alloys alone, the sizes were off by these amounts: static permittivity −11 to +27% (6 values); optical permittivity +9% (1 value).", "Laboratories differ by up to about half on these permittivities. Stiffnesses, piezoelectric constants, strained films and uncompensated vacancies weren't checked against measurements.", "Against denser k-meshes, in one or two doped cells, the semilocal permittivities, stiffnesses and e33 moved by 0.2% at most, and the shears' e by under 2%, but the one k-point splits tetragonal HfO2's two equal principal values by up to 6%.", "In 16 polar cells VASP, along our DFT code's patterns of shifts, differed on average by 2.9% in the ions' part of ε33, 3.7% in e33 and 0.6% in C33.", "In 3 doped hafnias, the standard deviation between two or three quasi-random arrangements was 0 to 2% in the monoclinic phase's mean static permittivity, 1 to 5% in the polar one's, 18 to 39% in the tetragonal one's and 7 to 43% in e33.", "In 5 doped zirconias, the standard deviation between two or three quasi-random arrangements was 0 to 1% in the monoclinic phase's mean static permittivity, 1 to 10% in the polar one's, 2 to 7% in the tetragonal one's and 3 to 32% in e33."], "doubts": ["Some of these results are doubtful; see the notes after them."], "phases": {"polar orthorhombic (Pca2₁)": {"mean_static_permittivity": {"r²SCAN+rVV10": 25.2, "r²SCAN": 26.3, "PBEsol": 26.7, "LDA": 24.8}, "static_permittivity_normal_to_the_film": {"r²SCAN+rVV10": 26.4, "r²SCAN": 27.7, "PBEsol": 27.4, "LDA": 25.3}, "static_permittivity_11_22_33": {"r²SCAN+rVV10": [21.0, 28.2, 26.4], "r²SCAN": [21.2, 30.0, 27.7], "PBEsol": [22.4, 30.4, 27.4], "LDA": [21.3, 27.7, 25.3]}, "mean_optical_permittivity": {"r²SCAN+rVV10": 4.84, "r²SCAN": 4.81, "PBEsol": 5.27, "LDA": 5.28}, "e33_C_per_m2": {"r²SCAN+rVV10": -1.95, "r²SCAN": -1.93, "PBEsol": -1.89, "LDA": -1.98}, "e31_C_per_m2": {"r²SCAN+rVV10": -2.78, "r²SCAN": -3.33, "PBEsol": -2.72, "LDA": -2.1}, "e32_C_per_m2": {"r²SCAN+rVV10": -1.92, "r²SCAN": -2.04, "PBEsol": -1.88, "LDA": -1.71}, "e15_C_per_m2": {"r²SCAN+rVV10": -0.49, "r²SCAN": -0.6, "PBEsol": -0.5, "LDA": -0.37}, "e24_C_per_m2": {"r²SCAN+rVV10": 0.49, "r²SCAN": 0.44, "PBEsol": 0.52, "LDA": 0.57}, "d33f_pm_per_V": {"r²SCAN+rVV10": -5.53, "r²SCAN": -5.49, "PBEsol": -5.59, "LDA": -5.67}, "C11_C22_C33_GPa": {"r²SCAN+rVV10": [255, 361, 354], "r²SCAN": [209, 354, 353], "PBEsol": [248, 345, 339], "LDA": [304, 367, 350]}, "C23_C13_C12_GPa": {"r²SCAN+rVV10": [110, 75, 76], "r²SCAN": [107, 59, 58], "PBEsol": [108, 77, 77], "LDA": [116, 98, 102]}, "C44_C55_C66_GPa": {"r²SCAN+rVV10": [79, 67, 99], "r²SCAN": [77, 56, 91], "PBEsol": [74, 63, 93], "LDA": [79, 75, 105]}, "gap_eV": {"r²SCAN+rVV10": 3.87, "r²SCAN": 3.96, "PBEsol": 3.5, "LDA": 3.44, "HSE06": 5.08}, "lattice_constants_A": {"r²SCAN+rVV10": [5.348, 5.139, 5.019], "r²SCAN": [5.366, 5.15, 5.036], "PBEsol": [5.341, 5.133, 5.01], "LDA": [5.294, 5.095, 4.963]}, "what_explains_them_in_r²SCAN+rVV10": {"angles_deg": [90.0, 89.9, 90.0], "volume_per_cation_site_A3": 34.48, "density_g_per_cm3": 7.841, "by_element": {"Zn": {"coordination": 5.0, "bond_A": 2.085, "bader_charge_e": 1.36, "mean_born_charge_e": 2.37, "shift_against_O_pm_per_MV_per_cm": 0.92, "shift_against_O_pm_per_percent_of_strain": -1.96}, "Hf": {"coordination": 6.5, "bond_A": 2.138, "bader_charge_e": 2.73, "mean_born_charge_e": 5.22, "shift_against_O_pm_per_MV_per_cm": 0.89, "shift_against_O_pm_per_percent_of_strain": -1.3}, "Zr": {"coordination": 6.5, "bond_A": 2.153, "bader_charge_e": 2.69, "mean_born_charge_e": 5.29, "shift_against_O_pm_per_MV_per_cm": 0.96, "shift_against_O_pm_per_percent_of_strain": -1.37}, "O": {"coordination": 3.3, "bond_A": 2.144, "bader_charge_e": -1.36, "mean_born_charge_e": -2.62}}, "mean_stress_in_the_plane_GPa": 7.9, "anions'_mean_polar_shift_A": 0.248, "vacancies'_and_guest_anions'_sites": [{"what": "anion vacancy", "bonded_sites": ["Hf", "Zn", "Zr"], "nearest_dopant_A": 2.1}], "effective_polar_frequency_per_cm": 284, "ions'_part_of_the_permittivity_33": {"linear": 21.6, "between fields of ±1 MV/cm": 21.7}, "with_the_ions_clamped": {"e33_C_per_m2": 0.56, "C33_GPa": 413}, "ions'_part_of_e33_C_per_m2": {"linear": -2.51, "between strains of ±0.5%": -2.51}}}, "tetragonal (P4₂/nmc)": {"orientation": "It has its fourfold axis in the film's plane.", "mean_static_permittivity": {"r²SCAN+rVV10": 81.7, "r²SCAN": 37.2, "PBEsol": 34.3, "LDA": 45.7}, "static_permittivity_normal_to_the_film": {"r²SCAN+rVV10": 63.6, "r²SCAN": 39.7, "PBEsol": 32.9, "LDA": 51.1}, "static_permittivity's_principal_values": {"r²SCAN+rVV10": [18.9, 59.6, 166.7], "r²SCAN": [18.3, 39.4, 53.8], "PBEsol": [19.3, 32.4, 51.2], "LDA": [20.0, 49.2, 68.0]}, "mean_optical_permittivity": {"r²SCAN+rVV10": 4.82, "r²SCAN": 4.73, "PBEsol": 5.18, "LDA": 5.25}, "gap_eV": {"r²SCAN+rVV10": 4.37, "r²SCAN": 4.45, "PBEsol": 3.93, "LDA": 3.93, "HSE06": 5.54}, "lattice_constants_A": {"r²SCAN+rVV10": [5.348, 5.139, 5.029], "r²SCAN": [5.366, 5.15, 5.077], "PBEsol": [5.341, 5.133, 5.058], "LDA": [5.294, 5.095, 4.978]}, "share_of_Hf_and_Zr_with_eight_bonds_of_those_that_vacancies_allow": {"r²SCAN+rVV10": 0.52, "r²SCAN": 0.15, "PBEsol": 0.07, "LDA": 0.55}, "what_explains_them_in_r²SCAN+rVV10": {"angles_deg": [90.1, 91.6, 90.0], "volume_per_cation_site_A3": 34.54, "density_g_per_cm3": 7.827, "by_element": {"Zn": {"coordination": 3.7, "bond_A": 1.963, "bader_charge_e": 1.34, "mean_born_charge_e": 2.24, "shift_against_O_pm_per_MV_per_cm": 12.41}, "Hf": {"coordination": 6.1, "bond_A": 2.12, "bader_charge_e": 2.73, "mean_born_charge_e": 5.23, "shift_against_O_pm_per_MV_per_cm": 12.41}, "Zr": {"coordination": 6.1, "bond_A": 2.141, "bader_charge_e": 2.69, "mean_born_charge_e": 5.32, "shift_against_O_pm_per_MV_per_cm": 11.67}, "O": {"coordination": 3.0, "bond_A": 2.127, "bader_charge_e": -1.35, "mean_born_charge_e": -2.63}}, "mean_stress_in_the_plane_GPa": 6.8, "anions'_mean_tetragonal_shift_along_a_b_c_A": [0.34, 0.02, 0.01], "vacancies'_and_guest_anions'_sites": [{"what": "anion vacancy", "bonded_sites": ["Hf", "Hf", "Zn", "Zr"], "nearest_dopant_A": 2.1}], "effective_polar_frequency_per_cm": 146, "ions'_part_of_the_permittivity_33": {"linear": 58.8, "between fields of ±1 MV/cm": 245.7}}}, "monoclinic (P2₁/c)": {"orientation": "It has its long axis (when stress-free) in the film's plane and its twofold axis in the film's plane.", "mean_static_permittivity": {"r²SCAN+rVV10": 18.3, "r²SCAN": 18.7, "PBEsol": 19.2, "LDA": 18.2}, "static_permittivity_normal_to_the_film": {"r²SCAN+rVV10": 20.5, "r²SCAN": 20.9, "PBEsol": 21.6, "LDA": 20.5}, "static_permittivity's_principal_values": {"r²SCAN+rVV10": [15.5, 18.7, 20.6], "r²SCAN": [15.9, 19.2, 21.0], "PBEsol": [16.3, 19.6, 21.7], "LDA": [15.4, 18.6, 20.6]}, "mean_optical_permittivity": {"r²SCAN+rVV10": 4.68, "r²SCAN": 4.65, "PBEsol": 5.07, "LDA": 5.08}, "gap_eV": {"r²SCAN+rVV10": 4.26, "r²SCAN": 4.29, "PBEsol": 3.72, "LDA": 3.7, "HSE06": 5.37}, "lattice_constants_A": {"r²SCAN+rVV10": [5.348, 5.139, 5.135], "r²SCAN": [5.366, 5.15, 5.148], "PBEsol": [5.341, 5.133, 5.132], "LDA": [5.294, 5.095, 5.091]}, "what_explains_them_in_r²SCAN+rVV10": {"angles_deg": [89.8, 99.7, 90.0], "volume_per_cation_site_A3": 34.78, "density_g_per_cm3": 7.773, "by_element": {"Zn": {"coordination": 5.3, "bond_A": 2.109, "bader_charge_e": 1.37, "mean_born_charge_e": 2.44, "shift_against_O_pm_per_MV_per_cm": 0.57}, "Hf": {"coordination": 6.6, "bond_A": 2.122, "bader_charge_e": 2.72, "mean_born_charge_e": 5.16, "shift_against_O_pm_per_MV_per_cm": 0.59}, "Zr": {"coordination": 6.6, "bond_A": 2.135, "bader_charge_e": 2.68, "mean_born_charge_e": 5.23, "shift_against_O_pm_per_MV_per_cm": 0.62}, "O": {"coordination": 3.4, "bond_A": 2.13, "bader_charge_e": -1.35, "mean_born_charge_e": -2.6}}, "mean_stress_in_the_plane_GPa": 0.0, "vacancies'_and_guest_anions'_sites": [{"what": "anion vacancy", "bonded_sites": ["Hf", "Zn", "Zr"], "nearest_dopant_A": 2.1}], "effective_polar_frequency_per_cm": 346, "ions'_part_of_the_permittivity_33": {"linear": 15.7, "between fields of ±1 MV/cm": 15.7}}}}, "changes": {"from": "Hf0.5Zr0.5O2 with Zn on 3.12% of the cation sites and compensating vacancies on 1.56% of the O sites, as a (001) film at 0% biaxial strain", "the polar phase's static permittivity normal to the film": {"r²SCAN+rVV10": 1.6, "r²SCAN": 2.2, "PBEsol": 1.8, "LDA": 1.0, "methods_agree_on_the_sign": "yes"}, "the polar phase's e33, in C/m²": {"r²SCAN+rVV10": -0.56, "r²SCAN": -0.7, "PBEsol": -0.57, "LDA": -0.47, "methods_agree_on_the_sign": "yes"}, "the polar phase's d33 with its plane clamped, in pm/V": {"r²SCAN+rVV10": -1.91, "r²SCAN": -2.31, "PBEsol": -2.02, "LDA": -1.71, "methods_agree_on_the_sign": "yes"}, "the tetragonal phase's static permittivity normal to the film, with its fourfold axis in the film's plane": {"r²SCAN+rVV10": -12.0, "r²SCAN": -12.3, "PBEsol": -48.5, "LDA": -18.1, "methods_agree_on_the_sign": "yes", "note": "In at least one method the other case's tetragonal cell is far from its pure phase."}}, "r²SCAN+rVV10_structure_of_the_polar_phase": {"cell_A": [[10.696, 0.0, 0.0], [0.0, 10.278, 0.0], [0.021, 0.008, 10.037]], "fractional_positions": {"Zn": "0.9618 0.9765 0.9769", "Hf": "0.9844 0.9923 0.5022; 0.0162 0.7605 0.2485; 0.9833 0.4977 0.5037; 0.0153 0.2567 0.7495; 0.7351 0.7589 0.4992; 0.7329 0.2561 0.4998; 0.5163 0.7565 0.7490; 0.5163 0.7587 0.2520; 0.4894 0.4954 0.9985; 0.4840 0.4932 0.4982; 0.5174 0.2588 0.7492; 0.2645 0.9894 0.2536; 0.2337 0.7581 0.0023; 0.2327 0.7584 0.5025; 0.2536 0.2622 0.9903", "Zr": "0.0130 0.7605 0.7547; 0.9861 0.4895 0.9985; 0.0106 0.2651 0.2678; 0.7653 0.9937 0.7477; 0.7724 0.9917 0.2454; 0.7356 0.7563 0.0021; 0.7650 0.4911 0.7514; 0.7658 0.4946 0.2500; 0.7381 0.2535 0.0015; 0.4850 0.9907 0.0009; 0.4838 0.9899 0.5024; 0.5168 0.2562 0.2509; 0.2599 0.9909 0.7578; 0.2645 0.4974 0.7475; 0.2648 0.4941 0.2477; 0.2369 0.2556 0.5005", "O": "0.8536 0.8497 0.8653; 0.8876 0.8571 0.6207; 0.8639 0.8592 0.3741; 0.8852 0.8470 0.1232; 0.9331 0.5891 0.8234; 0.8179 0.5933 0.5727; 0.9331 0.5932 0.3250; 0.8168 0.5862 0.0700; 0.8648 0.3542 0.8756; 0.8886 0.3586 0.6254; 0.8625 0.3589 0.3785; 0.8941 0.3556 0.1278; 0.9292 0.0925 0.8090; 0.8155 0.0906 0.5662; 0.9361 0.0922 0.3243; 0.8330 0.0957 0.0739; 0.6077 0.8898 0.8756; 0.6370 0.8883 0.6254; 0.6120 0.8895 0.3768; 0.6388 0.8916 0.1261; 0.6792 0.6542 0.8231; 0.5685 0.6563 0.5716; 0.6829 0.6584 0.3227; 0.5680 0.6566 0.0768; 0.6135 0.3909 0.8755; 0.6382 0.3895 0.6253; 0.6120 0.3908 0.3767; 0.6419 0.3891 0.1254; 0.6787 0.1563 0.8244; 0.5681 0.1559 0.5745; 0.6850 0.1580 0.3216; 0.5698 0.1539 0.0751; 0.3599 0.8590 0.8783; 0.3857 0.8569 0.6285; 0.3622 0.8559 0.3776; 0.3914 0.8591 0.1276; 0.4326 0.5947 0.8238; 0.3195 0.5934 0.5714; 0.4324 0.5912 0.3208; 0.3176 0.5881 0.0701; 0.3688 0.3624 0.8696; 0.3904 0.3582 0.6221; 0.3607 0.3594 0.3716; 0.3950 0.3587 0.1196; 0.4259 0.0999 0.8297; 0.3160 0.0917 0.5778; 0.4309 0.0919 0.3255; 0.3066 0.0931 0.0768; 0.1091 0.8882 0.8851; 0.1356 0.8921 0.6301; 0.1119 0.8905 0.3815; 0.1483 0.8770 0.1383; 0.1815 0.6586 0.8249; 0.0704 0.6566 0.5771; 0.1835 0.6556 0.3279; 0.0728 0.6450 0.0809; 0.1180 0.3912 0.8773; 0.1392 0.3897 0.6260; 0.1110 0.3964 0.3782; 0.1405 0.3553 0.1264; 0.1755 0.1562 0.8347; 0.0674 0.1586 0.5723; 0.1778 0.1550 0.3219"}}, "notes_on_the_results": {"doubts": ["In every method the tetragonal cell has distorted with the cell's own period, and only 7 to 55% of the Hf and Zr that could have eight bonds keep them. That can halve its permittivity.", "The tetragonal phase's ions don't respond linearly to fields of ±1 MV/cm in r²SCAN+rVV10, so its linear values may hold only for much smaller ones.", "The methods disagree widely on the tetragonal phase's mean static permittivity: from 34.3 to 81.7."]}, "run_times": ["one phase's search with PET-MAD, and its r²SCAN+rVV10 relaxations in our DFT code, 6 runs (95 atoms): 557 to 2,485 s each on 4 vCPUs (AMD EPYC).", "one phase's r²SCAN+rVV10 relaxations in our DFT code as a clamped film, with starts and steps from PET-MAD, 3 runs (95 atoms): 137 to 557 s each on 8 vCPUs (AMD EPYC).", "r²SCAN+rVV10 relaxations and responses to fields and strains, for 3 phases, in our DFT code (95 atoms): 4,102 s on 16 vCPUs (AMD EPYC).", "the phases relaxed again in r²SCAN, in our DFT code, with steps from PET-MAD (95 atoms): 462 s on 8 vCPUs (Intel Xeon).", "r²SCAN relaxations and responses to fields and strains, for 3 phases, in our DFT code (95 atoms): 2,116 s on 16 vCPUs (AMD EPYC).", "the phases relaxed again in PBEsol, in our DFT code, with steps from PET-MAD (95 atoms): 272 s on 8 vCPUs (Intel Xeon).", "PBEsol relaxations and responses to fields and strains, for 3 phases, in our DFT code (95 atoms): 2,067 s on 16 vCPUs (Intel Xeon).", "the phases relaxed again in LDA, in our DFT code, with steps from PET-MAD (95 atoms): 177 s on 8 vCPUs (AMD EPYC).", "LDA relaxations and responses to fields and strains, for 3 phases, in our DFT code (95 atoms): 1,250 s on 16 vCPUs (Intel Xeon 6975P-C).", "HSE06 single points in our DFT code, with a search for lower electronic states (95 atoms): 29 s on one H100."]}